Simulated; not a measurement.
{"formula": "NaLuCl4", "space_group": "Pbcn", "property": "electric field gradients and quadrupole couplings", "method": {"name": "r²SCAN+rVV10", "program": "dft", "known_error": "In our tests on 74 crystals, 83 quadrupole couplings of various elements lay typically 10% from the measured ones, and within 25% four times in five, though small ones can be far off."}, "notes": ["The gradients are for atoms at rest. Vzz is the tensor's principal value of largest size. A coupling is the size of eQVzz/h, for the isotope's tabulated quadrupole moment Q (Stone, IAEA, INDC(NDS)-0833, 2021). A site's number counts its element's sites in the structure's order.", "Spin–orbit coupling is left out, which can move the gradients at and beside Lu. In our tests it moved some heavy elements' by next to nothing, and Bi's in Bi₂Se₃ by over half.", "The remaining notes are on the crystal's structure and ground state.", "The gap of a halide in r²SCAN+rVV10 is typically 25 to 35% too narrow, by our tests."], "values": {"sites": {"Na": {"Vzz_1e21_V_per_m2": -0.27, "asymmetry": 0.53, "isotope": "23Na", "quadrupole_coupling_size_MHz": 0.678, "highest_NQR_line_MHz": 0.354}, "Lu": {"Vzz_1e21_V_per_m2": 5.22, "asymmetry": 0.07, "isotope": "175Lu", "quadrupole_coupling_size_MHz": 440, "highest_NQR_line_MHz": 94.3}, "Cl1": {"Vzz_1e21_V_per_m2": -5.67, "asymmetry": 0.12, "Vzz_axis": "at 85° to its shortest bond (to Lu)", "isotope": "35Cl", "quadrupole_coupling_size_MHz": 11.2, "highest_NQR_line_MHz": 5.61}, "Cl2": {"Vzz_1e21_V_per_m2": 3.98, "asymmetry": 0.76, "Vzz_axis": "towards a neighbouring Lu", "isotope": "35Cl", "quadrupole_coupling_size_MHz": 7.85, "highest_NQR_line_MHz": 4.29}}}, "structure": {"cell": {"a": 6.1, "b": 15.686, "c": 6.531}, "sites": [["Na", "4c", 0, 0.181, 0.25], ["Lu", "4c", 0, 0.4271, 0.25], ["Cl", "8d", 0.2371, 0.4495, 0.5766], ["Cl", "8d", 0.2437, 0.3162, 0.0969]], "relaxed_in": "r²SCAN+rVV10", "starting_structure": "a calculated one from the Materials Project"}, "ground_state": {"method": "r²SCAN+rVV10", "program": "dft", "energy_above_hull_meV_per_atom": 0, "magnetic_order": "none"}, "notes_on_the_results": {"notes": ["By Löwdin's projections, Cl1's p orbital along the axis of Vzz holds 1.88 electrons, and the two across it 1.80 each on average; Cl2's p orbital along the axis of Vzz holds 1.80 electrons, and the two across it 1.88 each on average. These counts move charge from anions to cations, so they compare only between sites with like neighbours, and to about 0.03 electron. In our tests an imbalance of under 0.2 electron followed the gradient poorly."]}, "run_times": {"this_property": ["r²SCAN+rVV10 single point with electric field gradients (24 atoms, 60 k-points): 26 s on 16 vCPUs (AMD EPYC).", "r²SCAN+rVV10 single point (24 atoms, 60 k-points): 32 s on 16 vCPUs (AMD EPYC).", "Together these used 15 vCPU-minutes."]}}